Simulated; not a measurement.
{"formula": "Fe4Rh4Pd5", "space_group": "I4/m", "property": "plasma frequency and Fermi velocity", "method": {"name": "r²SCAN", "program": "The DFT code and BoltzTraP2 26.3.1", "known_error": "In our tests on 28 metals, its plasma frequencies missed the measured ones by 13% in the median and were mostly too high, most of all in the magnets Fe and FeSn, at 1.7 and 2.6 times the measured."}, "notes": ["BoltzTraP2 interpolated the bands from 12466 irreducible k-points. The sums over the Fermi surface are at 300 K, without spin–orbit coupling. The plasma frequency is Drude's, unscreened. All electrons are taken to have one mean free path λ, which isn't calculated. Correlations that make electrons heavier are left out.", "These are the figures of the magnetic order that is given, and can change much with that order.", "The remaining notes are on the crystal's structure and ground state.", "r²SCAN puts the magnetic metals Cr, Fe and Co too low in energy beside many of their compounds, so one that has been made can seem unstable, most of all where that element is among its competing phases.", "r²SCAN can give a metal moments that are too large, or that the real one lacks, and can choose the wrong order."], "caution": "The crystal's structure or ground state is in some doubt; see the notes after the results.", "structure": {"cell": {"a": 9.631, "c": 3.924}, "sites": [["Fe", "8h", 0.1403, 0.2346, 0], ["Rh", "8h", 0.0884, 0.6146, 0], ["Pd", "2a", 0, 0, 0], ["Pd", "8h", 0.309, 0.4426, 0]], "relaxed_in": "r²SCAN", "starting_structure": "a calculated one from the Alexandria database"}, "values": {"plasma_frequency_eV": 4.3, "rms_fermi_velocity_1e5_m_per_s": 3.82, "resistivity_times_mean_free_path_1e-16_ohm_m2": 13.5, "lowest_plasma_frequency_eV": 4.26, "highest_plasma_frequency_eV": 4.38, "resistivity_times_mean_free_path_along_best_axis_1e-16_ohm_m2": 12.1, "resistivity_times_mean_free_path_along_worst_axis_1e-16_ohm_m2": 14.3, "spin_polarisation_of_current_percent": 60}, "ground_state": {"method": "r²SCAN", "program": "dft", "energy_above_hull_meV_per_atom": 75, "magnetic_order": "ferromagnetic"}, "notes_on_the_results": {"notes": ["The plasma frequency is 4.26 eV in the ab plane and 4.38 along c, with a root mean square of 4.30.", "The resistivity times λ is 14.3 × 10⁻¹⁶ Ω m² in the ab plane and 12.1 along c, with a harmonic mean of 13.5.", "The mean plasma frequency is 3.85 eV for the majority spin and 1.92 eV for the minority spin, which add in squares. In these sums the two spins have 0.15 and 0.52 states per eV and atom, with root-mean-square velocities of 7.19 and 1.94 × 10⁵ m/s. With one relaxation time, the current's spin polarisation is 60%, in favour of the majority spin.", "The remaining notes are on the crystal's structure and ground state.", "The ground state leaves out spin–orbit coupling, which is strong on Rh, and can change or remove the moments, and with them the order and any gap."]}, "run_times": {"this_property": ["r²SCAN single point with band energies, 75 runs (13 atoms, 648 k-points, spin-polarised): from 27 s (bands at 202 k-points) to 88 s (bands at 297 k-points) on 16 vCPUs, summing to 65 min.", "BoltzTraP2, band interpolation and Boltzmann transport, 4 runs (13 atoms): from 14 s (19 bands, 56 irreducible k-points) to 36 s (21 bands, 1,311 irreducible k-points) on 4 vCPUs (AMD EPYC), summing to 1.7 min.", "BoltzTraP2, band interpolation and Boltzmann transport, 2 runs (13 atoms, 21 bands): 85 s (4,088 irreducible k-points) and 11 min (12,466 irreducible k-points) on 32 vCPUs.", "Together these used 24 vCPU-hours."]}}